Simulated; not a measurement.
{"formula": "MgFe2O4", "space_group": "Cmcm", "property": "surface energy and band edges", "of": {"face": "(1 0 0)", "termination": "MgFe2O4, with MgFe2O4 at 1.45 Å beneath it as cut"}, "method": {"name": "r²SCAN+U (U = 2.5 eV on Fe) on a slab, with HSE06 for the band edges that are marked so", "program": "dft", "known_error": "Magnets with a gap are untested, and on ten faces of other crystals ionisation energies were on average 0.8 eV too low in r²SCAN and 0.4 eV off in HSE06, and up to 1.7 and 1.1 too low. No slab in those tests had a U."}, "notes": ["The slab was started in the crystal's magnetic order, and no other was tried at the face.", "The band edges are the crystal's own, and leave out the face's states in the gap.", "The moments are sizes, for each element's outermost atoms, however deep those lie. Each is within a sphere whose radius is about 0.4 of its atom's shortest bond, so a change in that bond at the face changes the value by that alone.", "The cut breaks 16.9 Fe–O (2.02 to 2.06 Å) and 12.7 Mg–O (2.05 to 2.24 Å) bonds per nm², for the two new faces together.", "With a U, the d or f electrons at a face may have several states, and no other was sought.", "The slab is bare and stoichiometric. A learned potential (PET-OMat) chose its cut and starting positions, from which r²SCAN+U relaxed it, with its middle held. A reconstruction may have been missed.", "The remaining notes are on the crystal's structure and ground state.", "In our tests on oxides, the gap in r²SCAN with a U missed measured ones by 0.5 eV on average, and was about as often too wide as too narrow.", "r²SCAN+U can choose the wrong magnetic order, or give one to a crystal that really has none."], "caution": "Some of these results are doubtful; see the notes after them.", "structure": {"cell": {"a": 2.89, "b": 9.626, "c": 9.823}, "sites": [["Mg", "4c", 0, 0.1142, 0.25], ["Fe", "8f", 0, 0.368, 0.0754], ["O", "4a", 0, 0, 0], ["O", "4c", 0, 0.4627, 0.25], ["O", "8f", 0, 0.2735, 0.6158]], "relaxed_in": "r²SCAN+U (U = 2.5 eV on Fe)", "starting_structure": "a calculated one from the Open Quantum Materials Database", "slab": {"atoms": 168, "thickness_A": 17.3, "surface_cell": {"a": 9.63, "b": 9.82, "gamma": 90.0}}}, "values": {"surface_energy_J_per_m2": 1.76, "ionisation_energy_eV": 6.1, "electron_affinity_eV": 4.32, "ionisation_energy_hse06_eV": 6.76, "electron_affinity_hse06_eV": 4.09, "gap_at_face_eV": 1.62, "empty_surface_states_below_conduction_bottom_eV": 0.17, "tensile_surface_stress_averaged_over_directions_N_per_m": 0.1, "outer_atoms_move_out_from_slab_middle_A": {"Mg": -0.2, "Fe": -0.11, "O": {"least": -0.15, "greatest": 0.62}}, "moment_within_spheres_of_topmost_atoms_μB": {"Fe": 3.65}, "their_moment_within_spheres_in_the_crystal_μB": {"Fe": 3.91}}, "ground_state": {"method": "r²SCAN+U", "program": "dft", "energy_above_hull_meV_per_atom": 100, "magnetic_order": "antiferromagnetic"}, "notes_on_the_results": {"notes": ["Relaxing forms new Mg–O bonds of 2.12 Å in place of severed ones.", "It moves O atoms by up to 1.5 Å, so the values are of a face that has rearranged, and may no longer end as it was cut.", "The surface stress isn't converged with thickness: a thinner slab gives -0.2 N/m.", "The remaining notes are on the crystal's structure and ground state.", "The crystal lies 100 meV per atom above another structure of this formula, one from the Materials Project in space group P4_122."]}, "run_times": {"this_property": ["The learned potential PET-OMat, first guess at the structure, which DFT may not use (28 atoms): 10 s on 4 vCPUs (Intel Xeon).", "The learned potential PET-OMat, screening and relaxations of candidate slabs, 5 runs: from 11 s (at most 96 atoms) to 9.6 min (at most 200 atoms, 9 faces) on 16 vCPUs, summing to 16 min.", "r²SCAN+U relaxation in a fixed cell, 2 runs (spin-polarised, cell with vacuum): 34 s (56 atoms, 12 k-points, 5 steps) and 2.1 min (140 atoms, 4 k-points, 4 steps) on 16 vCPUs (AMD EPYC).", "r²SCAN+U single point (140 atoms, 6 k-points, spin-polarised, cell with vacuum): 1.8 min on 16 vCPUs (AMD EPYC).", "r²SCAN+U single point, 2 runs (28 atoms, spin-polarised): 35 s (72 k-points) and 42 s (63 k-points) on 4 vCPUs.", "r²SCAN+U single point (56 atoms, 21 k-points, spin-polarised, cell with vacuum): 4 s on one H100 GPU.", "r²SCAN+U relaxation in a fixed cell, 4 runs (spin-polarised, cell with vacuum): from 1.7 min (112 atoms, 4 k-points, 6 steps) to 5.8 min (224 atoms, 4 k-points, 5 steps) on 16 vCPUs (AMD EPYC), summing to 13 min.", "r²SCAN+U single point, 9 runs (spin-polarised): from 12 s (28 atoms, 81 k-points) to 3.9 min (224 atoms, 6 k-points, cell with vacuum) on 16 vCPUs (AMD EPYC), summing to 12 min.", "r²SCAN+U single point with band energies, 3 runs (spin-polarised, cell with vacuum): from 3.5 min (168 atoms, 9 k-points, bands at 12 k-points) to 8.3 min (224 atoms, 6 k-points, bands at 12 k-points) on 16 vCPUs (AMD EPYC), summing to 15 min.", "r²SCAN+U single point with band energies (28 atoms, 32 k-points, bands at 1 k-point, spin-polarised): 18 s on 4 vCPUs (AMD EPYC).", "HSE06 single point with band energies (28 atoms, 32 k-points, bands at 1 k-point, spin-polarised): 60 s on 16 vCPUs (AMD EPYC).", "HSE06 single point, 3 runs (spin-polarised, cell with vacuum): from 3.1 min (56 atoms, 10 k-points) to 9.5 min (112 atoms, 4 k-points) on 16 vCPUs (AMD EPYC), summing to 19 min.", "Together these used 22 vCPU-hours and 4 s of an H100.", "These runs were for 3 cuts of its faces together."]}}